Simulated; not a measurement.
{"formula": "MgRh6Ir", "space_group": "Fm-3m", "property": "relaxed structure and formation energy", "method": {"name": "r²SCAN", "program": "dft", "known_error": "On alloys and other crystals with few anions or none in our tests, it missed measured formation enthalpies by 0.05 eV per atom and volumes by 1.5% on average. Its competing phases and elements may have used any of our builds. Put on one zero, their energies agreed within 0.13 meV per atom in nine of ten, but about one magnetic run in fifty ended in another state."}, "notes": ["A learned potential took the relaxation's first steps, and DFT finished it. No distortion of lower symmetry was looked for, except any that an order of spins or orbitals brings, so the crystal may be unstable against one.", "The values with spin–orbit coupling rest on a further run, with no atom moved. All the others leave it out.", "The hull is built from a list of measured and predicted phases of these elements, in the same method. Most of those were relaxed by a learned potential and then loosely by DFT, which in a few left the potential's cell as it was.", "In our tests the cohesive energies of 22 transition metals missed by 0.4 eV per atom on average, and a compound carries its elements' errors in proportion.", "The states at the Fermi level are averaged over about 0.1 eV.", "The formation energy is relative to hcp Mg, fcc Rh and fcc Ir.", "Our list of phases has no other structure of this formula, so none was compared."], "structure": {"cell": {"a": 7.633}, "sites": [["Mg", "4a", 0, 0, 0], ["Rh", "24d", 0, 0.25, 0.25], ["Ir", "4b", 0.5, 0.5, 0.5]], "relaxed_in": "r²SCAN", "before_relaxation": {"source": "a guess, made by putting other elements into another crystal's structure, and relaxing or resizing it with learned potentials", "space_group": "Fm-3m", "cell": {"a": 7.626}, "sites": [["Mg", "4a", 0, 0, 0], ["Rh", "24d", 0, 0.25, 0.25], ["Ir", "4b", 0.5, 0.5, 0.5]]}}, "values": {"formation_energy_eV_per_atom": -0.177, "energy_above_hull_meV_per_atom": 0, "cohesive_energy_eV_per_atom": 5.36, "band_gap_eV": 0.0, "states_at_fermi_level_per_eV_per_atom": 0.94, "unenhanced_sommerfeld_coefficient_mJ_per_K2_per_mol_of_atoms": 2.21, "density_g_per_cm3": 12.46, "volume_Å3_per_atom": 13.9, "magnetic_order": "none", "formation_energy_with_spin_orbit_eV_per_atom": -0.184, "band_gap_with_spin_orbit_eV": 0.0, "states_at_fermi_level_with_spin_orbit_per_eV_per_atom": 0.94, "dimensions_of_bonding": 3, "is_polar": false, "nearest_neighbours_Å": {"Mg–Rh": 2.7, "Rh–Ir": 2.7}, "neighbours": {"Mg": "12 Rh at 2.70 Å [cuboctahedron]", "Rh": "2 Mg at 2.70 Å, 8 Rh at 2.70 Å and 2 Ir at 2.70 Å [cuboctahedron]", "Ir": "12 Rh at 2.70 Å [cuboctahedron]"}, "shortest_distances_of_other_pairs_Å": {"Mg–Ir": 3.82}, "lowest_mixture_of_other_formulas": [{"formula": "MgRh7", "space_group": "Fm-3m", "share_of_atoms": 0.7, "formation_energy_eV_per_atom": -0.15, "structure_is_from": "Alexandria"}, {"formula": "Rh2Ir", "space_group": "Immm", "share_of_atoms": 0.15, "formation_energy_eV_per_atom": -0.025, "structure_is_from": "Alexandria"}, {"formula": "MgRhIr2", "space_group": "Imm2", "share_of_atoms": 0.15, "formation_energy_eV_per_atom": -0.285, "structure_is_from": "OQMD"}], "energy_above_that_mixture_meV_per_atom": -25}, "notes_on_the_results": {"notes": ["The relaxed crystal is itself among the listed phases, one built by analogy with a form of ScRh₆Ir.", "No lower state came from starting with parallel spins."]}, "run_times": {"relaxation_and_ground_state": ["The learned potential PET-MAD, first guess at the structure, which DFT may not use (8 atoms): 10 s on 4 vCPUs (AMD EPYC).", "r²SCAN single point, 5 runs (8 atoms): from 6 s (5×5×5 k-mesh, spin-polarised) to 9 s (7×7×7 k-mesh, spin-polarised, light settings) on 4 vCPUs (AMD EPYC), summing to 35 s.", "r²SCAN relaxation (8 atoms, 7×7×7 k-mesh, 5 steps): 8 s on 4 vCPUs (AMD EPYC).", "r²SCAN single point with band energies (8 atoms, 432 k-points, bands at 72 k-points): 9 s on 4 vCPUs (AMD EPYC).", "r²SCAN single point with density of states (8 atoms, 6×6×6 k-mesh, 12×12×12 k-mesh for the density of states): 10 s on 4 vCPUs (AMD EPYC).", "r²SCAN+SOC single point with density of states (8 atoms, 6×6×6 k-mesh, 12×12×12 k-mesh for the density of states): 12 s on 16 vCPUs (AMD EPYC).", "Together these used 8.0 vCPU-minutes."]}}